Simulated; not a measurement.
{"formula": "KMnPSe5", "space_group": "C2/m", "property": "electric field gradients and quadrupole couplings", "method": {"name": "r²SCAN+rVV10", "program": "dft", "known_error": "In our tests on 74 crystals, none a known magnet or with a U, 83 quadrupole couplings lay typically 10% from the measured ones, but small ones can be far off, and in four salts with nearly degenerate d orbitals Fe's Mössbauer splittings were mostly 1.6 to 3 times too large."}, "notes": ["The gradients are for atoms at rest. Vzz is the tensor's principal value of largest size. A coupling is the size of eQVzz/h, for the isotope's tabulated quadrupole moment Q (Stone, IAEA, INDC(NDS)-0833, 2021). A site's number counts its element's sites in the structure's order.", "The gradients are those of the magnetic state, whose order, uneven filling of the orbitals or slight distortion can give a site a gradient or an asymmetry that the structure's symmetry forbids. Where it makes a site's atoms differ, the largest is given. An NQR line leaves out the hyperfine field of that order, which would split it.", "The remaining notes are on the crystal's structure and ground state.", "Without a U, the gap in r²SCAN+rVV10 of a compound with moments on an open d shell can be several times too narrow.", "r²SCAN+rVV10 can choose the wrong magnetic order, or give one to a crystal that really has none."], "caution": "Some of these results are doubtful; see the notes after them.", "structure": {"cell": {"a": 18.343, "b": 7.255, "c": 6.508, "beta": 98.45}, "sites": [["K", "4i", 0.2249, 0, 0.2144], ["Mn", "4g", 0, 0.2384, 0], ["P", "4i", 0.3648, 0, 0.7741], ["Se", "4i", 0.0623, 0, 0.8385], ["Se", "4i", 0.2462, 0, 0.7259], ["Se", "4i", 0.4159, 0, 0.1116], ["Se", "8j", 0.0828, 0.2511, 0.3373]], "relaxed_in": "r²SCAN+rVV10", "starting_structure": "a calculated one from the Open Quantum Materials Database"}, "values": {"sites": {"K": {"Vzz_1e21_V_per_m2": -1.37, "asymmetry": 0.2, "isotope": "39K", "quadrupole_coupling_size_MHz": 1.99, "highest_NQR_line_MHz": 1.0}, "Mn": {"Vzz_1e21_V_per_m2": -1.62, "asymmetry": 0.63, "Vzz_axis": "towards a neighbouring Se", "isotope": "55Mn", "quadrupole_coupling_size_MHz": 13.0, "highest_NQR_line_MHz": 3.65}, "P": {"Vzz_1e21_V_per_m2": 2.31, "asymmetry": 0.45}, "Se1": {"Vzz_1e21_V_per_m2": -28.2, "asymmetry": 0.01}, "Se2": {"Vzz_1e21_V_per_m2": 45.1, "asymmetry": 0.07}, "Se3": {"Vzz_1e21_V_per_m2": 30.7, "asymmetry": 0.17}, "Se4": {"Vzz_1e21_V_per_m2": 39.5, "asymmetry": 0.89}}}, "ground_state": {"method": "r²SCAN+rVV10", "program": "dft", "energy_above_hull_meV_per_atom": 33, "magnetic_order": "antiferromagnetic"}, "notes_on_the_results": {"notes": ["By Löwdin's projections, Mn's d orbitals hold 5.46 electrons, and dxy + dx²−y² − (dxz + dyz)/2 − dz² is −0.03, with z along the axis of Vzz. These counts move charge from anions to cations, so they compare only between sites with like neighbours, and to about 0.03 electron. A positive imbalance makes Vzz more positive, but uneven p orbitals, which aren't counted, often outweigh it.", "Where the asymmetry is near 1, Vzz's sign and axis say little."]}, "run_times": {"this_property": ["r²SCAN+rVV10 single point with electric field gradients (32 atoms, 49 k-points, spin-polarised): 3.0 min on 16 vCPUs (Intel Xeon).", "r²SCAN+rVV10 single point (32 atoms, 49 k-points, spin-polarised): 2.6 min on 16 vCPUs (Intel Xeon).", "Together these used 89 vCPU-minutes."]}}